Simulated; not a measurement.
{"formula": "Ag12GaAl3", "space_group": "P4/mmm", "property": "Bader charges", "method": {"name": "r²SCAN, with Bader's analysis of the density", "program": "our DFT code", "known_error": "In our tests on over 100 crystals, our DFT code's and VASP's mean charges of an element differed by 0.01 e in the median, and by about 0.3 e at most, in perchlorates, where our DFT code's match a calculation with all the electrons."}, "notes": ["Sites are numbered by element in the order of the structure's list, and are given only where an element's atoms differ by 0.05 e or more.", "A Bader charge is not an oxidation state: in a salt it's usually smaller, and in an alloy it also counts how the atoms share the space.", "Our own script averages the atoms' charges, and gives any maximum of the density on a bond between two like atoms of a non-metal or metalloid to those atoms.", "Electrons between the atoms, as in an electride, count as an atom's unless the density has a maximum there."], "values": {"mean_charges_e": {"Ag": -0.27, "Ga": 0.25, "Al": 1.01}, "charges_of_unlike_sites_e": {"Ag1": -0.1, "Ag2": -0.34, "Ag3": -0.33, "Ag4": -0.21, "Ag5": -0.34}, "mean_basin_volumes_Å3": {"Ag": 18.0, "Ga": 15.6, "Al": 11.9}}, "structure": {"cell": {"a": 4.052, "c": 16.283}, "sites": [["Ag", "1a", 0, 0, 0], ["Ag", "1b", 0, 0, 0.5], ["Ag", "2g", 0, 0, 0.2506], ["Ag", "4i", 0, 0.5, 0.1265], ["Ag", "4i", 0, 0.5, 0.3753], ["Ga", "1c", 0.5, 0.5, 0], ["Al", "1d", 0.5, 0.5, 0.5], ["Al", "2h", 0.5, 0.5, 0.251]], "relaxed_in": "r²SCAN", "starting_structure": "a calculated one from the Alexandria database"}, "ground_state": {"method": "r²SCAN", "program": "our DFT code", "energy_above_hull_meV_per_atom": 49, "magnetic_order": "none"}, "run_times": {"this_property": ["Our DFT code, r²SCAN single point with Bader charges (16 atoms, 864 k-points): 26 s on 16 vCPUs (Intel Xeon)."]}}